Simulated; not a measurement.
{"formula": "ScNiRh4Ga2", "space_group": "P4/mmm", "property": "magnetocrystalline anisotropy and orbital moments", "method": {"name": "r²SCAN with spin–orbit coupling, in the projected form, by second variation, summed by tetrahedra", "program": "dft", "known_error": "On 20 ferromagnetic metals in our tests, given their measured structures and orders, it had the measured easy direction for 16 and the anisotropy constant within a factor of two for 10, but another order can reverse its sign. r²SCAN has no unique form for spins that can tilt. On 60 random magnets with small cells, in the DFT code but with smearing, older PAW data and coarser k-meshes, the spin–orbit part in its multicollinear form, which we trust less, differed from the projected form's by a median of 21%, and had the other sign for 6. In the projected form, second variation came within 10% of self-consistent runs for 56 of the 58 of those that had both."}, "notes": ["The anisotropy is for 0 K, and includes the dipolar energy. We haven't tested the orbital moments against measurements.", "The remaining notes are on the crystal's structure and ground state.", "r²SCAN can give a metal moments that are too large, or that the real one lacks, and can choose the wrong order."], "values": {"anisotropy_constant_MJ_per_m3": 0.24, "anisotropy_energy_meV_per_magnetic_atom": 0.17, "easy_axis": "c", "direction_is_clear_of_the_k_point_error": true, "orbital_moments_μB": {"spins along c": {"Ni": 0.067, "Rh": 0.015}, "spins along a": {"Ni": 0.091, "Rh": 0.01}}}, "structure": {"cell": {"a": 4.268, "c": 6.082}, "sites": [["Sc", "1a", 0, 0, 0], ["Ni", "1d", 0.5, 0.5, 0.5], ["Rh", "4i", 0, 0.5, 0.2639], ["Ga", "1b", 0, 0, 0.5], ["Ga", "1c", 0.5, 0.5, 0]], "relaxed_in": "r²SCAN", "starting_structure": "a calculated one from the Open Quantum Materials Database"}, "ground_state": {"method": "r²SCAN", "program": "dft", "energy_above_hull_meV_per_atom": 0, "magnetic_order": "antiferromagnetic"}, "notes_on_the_results": {"notes": ["In the calculated order, spins are parallel out to 6.04 Å, and opposed in all of the Ni–Ni pairs at 6.08 Å and in all at 7.43 Å. The real crystal's pattern can be another.", "Spin–orbit coupling is added to the collinear state by second variation. In r²SCAN the spin moments within atomic spheres are Ni ±1.11, Rh ±0.26 μB.", "The easy axis is c. Spins at right angles to it, along a, cost 0.169 meV per magnetic atom more, so K = 0.244 MJ/m³, to within about 0.027 from the k-points and how they are summed.", "In meV per magnetic atom, the energy along a less that along c is made of +0.145 from spin–orbit coupling in second variation with smearing, +0.037 from removing the smearing and −0.014 from the dipolar fields between the atoms (without a sample's shape). Half the change in each element's spin–orbit energy is Sc +0.004, Ni +0.028, Rh +0.079, Ga +0.034. That splits what two elements cause together equally between them, and would add up to the first part if second order were exact.", "Orbital moments are means over a site's atoms, projected on orthogonalised (Löwdin) atomic orbitals, in second variation, and positive where parallel to the atom's spin.", "The dipolar part is summed over the spin density of the run without spin–orbit coupling. It leaves out each atom's field on itself, taking an atom to be all the points that lie nearest to it. With touching spheres as the atoms, it would be −0.013 meV per magnetic atom, in place of −0.014.", "In its projected form, r²SCAN sees the spin density only along the direction that is being tested, so a tilt of the spins away from that direction has no exchange field.", "The finest k-mesh has 1,944 points. The directions' energies are summed on it by tetrahedra, which have no smearing but converge more slowly with the k-mesh. The density, the spin and orbital moments and the elements' shares have a Gaussian smearing of 0.1 eV. The PAW data and the cutoff, of 528 eV, are the defaults of the DFT code."]}, "run_times": {"this_property": ["r²SCAN single point (16 atoms, 243 k-points, spin-polarised): 38 s on 8 vCPUs (Intel Xeon).", "NumPy and SciPy, dipolar sum over the spin density: 9 s on 8 vCPUs (Intel Xeon).", "r²SCAN single point with force-theorem magnetic anisotropy, continued from the converged state (16 atoms, 243 k-points, 1,944-point k-mesh for the non-self-consistent bands, spin-polarised): 6.6 min on 8 vCPUs (Intel Xeon).", "Together these used 59 vCPU-minutes."]}}